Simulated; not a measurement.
{"formula": "Ba3Nb2O8", "space_group": "R-3m", "property": "phonon spectrum", "method": {"name": "harmonic phonons by finite displacements in r²SCAN", "program": "Our DFT code for the forces and phonopy 4.13 for the interpolation, with our own scripts for the force constants and sums", "known_error": "In our tests of r²SCAN, 11 of 136 crystals with a measured structure had an imaginary mode, and in 7 crystals whose lowest mode was at 20i to 73i cm⁻¹, VASP's lay within 9 cm⁻¹ of it."}, "notes": ["The force constants are from frozen waves at 4 distinct wavevectors, on a superlattice that is at least 12 Å across.", "The LO–TO splitting is from Born charges and ε∞ found by perturbation theory in our DFT code with r²SCAN.", "The optical frequencies at Γ are without the shift of the longitudinal modes.", "The zone's boundary is listed only where a wave doubles the cell.", "The dispersion's lines are in the reciprocal axes of the conventional cell, and run from Γ up to the wave that doubles the primitive cell. A point with * is interpolated, which is least sure for the lowest branches, and can make a real mode imaginary. At ζ = 0 the longitudinal modes have their shift for that direction.", "A negative frequency is an imaginary one.", "Wavevectors q are in the reciprocal axes of the conventional cell.", "The remaining notes are on the crystal's structure and ground state.", "In a wide-gap oxide of Ti, V, Nb, Ta, Mo or W, the gap in r²SCAN is typically 0 to 15% below the measured edge of absorption, by our tests."], "caution": "Some of these results are doubtful; see the notes after them.", "values": {"has_imaginary_modes": true, "most_imaginary_frequency_cm-1": -47, "most_imaginary_at": "Γ", "highest_frequency_cm-1": 874, "optical_frequencies_at_gamma_cm-1": [-47, -23, -23, 56, 74, 74, 86, 86, 100, 106, 106, 123, 138, 138, 148, 148, 162, 165, 273, 273, 278, 278, 300, 315, 315, 319, 319, 385, 712, 712, 716, 716, 746, 752, 852, 856], "highest_longitudinal_frequency_at_gamma_cm-1": 874, "frequencies_at_zone_boundary_cm-1": {"q = (0, 0, 3/2)": [-47, -47, -45, 35, 35, 50, 50, 55, 94, 94, 104, 105, 105, 111, 127, 127, 130, 143, 143, 158, 179, 279, 279, 291, 291, 310, 310, 317, 317, 360, 384, 708, 708, 719, 719, 767, 832, 849, 871], "q = (0, 1/2, 1)": [-13, 41, 49, 55, 58, 64, 68, 91, 94, 103, 107, 115, 126, 126, 133, 152, 158, 158, 158, 159, 182, 259, 271, 276, 281, 295, 301, 322, 325, 338, 358, 711, 716, 728, 752, 780, 808, 842, 849], "q = (1/2, 0, 1/2)": [-10, 51, 51, 57, 63, 67, 74, 90, 92, 92, 105, 105, 115, 136, 141, 146, 152, 162, 167, 169, 173, 253, 255, 270, 289, 296, 304, 316, 328, 354, 364, 710, 717, 737, 742, 757, 808, 848, 852]}, "dispersion_cm-1": {"(ζ, 0, 0)": {"ζ = 0": [-47, -23, 0, 0, 0, 17, 56, 74, 86, 86, 100, 106, 106, 123, 127, 138, 138, 148, 162, 165, 182, 273, 278, 278, 287, 300, 315, 315, 319, 319, 385, 712, 712, 716, 746, 751, 813, 852, 856], "ζ = 3/4*": [-32, 38, 44, 46, 51, 70, 73, 79, 86, 97, 98, 101, 118, 119, 130, 132, 137, 150, 152, 161, 175, 269, 277, 280, 290, 304, 306, 317, 323, 350, 366, 709, 719, 722, 742, 759, 821, 846, 859], "ζ = 3/2": [-13, 41, 49, 55, 58, 64, 68, 91, 94, 103, 107, 115, 126, 126, 133, 152, 158, 158, 158, 159, 182, 259, 271, 276, 281, 295, 301, 322, 325, 338, 358, 711, 716, 728, 752, 780, 808, 842, 849]}, "(ζ, ζ, 0)": {"ζ = 0": [-47, -23, 0, 0, 0, 17, 56, 74, 86, 86, 100, 106, 106, 123, 127, 138, 138, 148, 162, 165, 182, 273, 278, 278, 287, 300, 315, 315, 319, 319, 385, 712, 712, 716, 746, 751, 813, 852, 856], "ζ = 1/3*": [28, 33, 48, 67, 68, 72, 86, 87, 94, 99, 103, 119, 120, 131, 138, 143, 149, 156, 165, 166, 180, 260, 267, 276, 290, 294, 307, 307, 318, 348, 358, 710, 712, 740, 749, 780, 798, 843, 848], "ζ = 1/2": [-13, 41, 49, 55, 58, 64, 68, 91, 94, 103, 107, 115, 126, 126, 133, 152, 158, 158, 158, 159, 182, 259, 271, 276, 281, 295, 301, 322, 325, 338, 358, 711, 716, 728, 752, 780, 808, 842, 849]}, "(0, 0, ζ)": {"ζ = 0": [-47, -23, -23, 0, 0, 0, 56, 74, 74, 86, 86, 100, 106, 106, 128, 138, 138, 148, 148, 165, 197, 273, 273, 278, 278, 315, 315, 319, 319, 350, 385, 712, 712, 716, 716, 751, 834, 852, 874], "ζ = 3/4*": [-46, -36, -36, 22, 22, 56, 61, 61, 65, 91, 91, 104, 106, 106, 132, 133, 133, 145, 145, 162, 190, 275, 275, 285, 285, 313, 313, 318, 318, 354, 385, 710, 710, 718, 718, 758, 834, 850, 873], "ζ = 3/2": [-47, -47, -45, 35, 35, 50, 50, 55, 94, 94, 104, 105, 105, 111, 127, 127, 130, 143, 143, 158, 179, 279, 279, 291, 291, 310, 310, 317, 317, 360, 384, 708, 708, 719, 719, 767, 832, 849, 871]}}, "density_of_states": {"bin_width_cm-1": 50, "percent_of_modes": [7, 18, 17, 10, 0, 12, 10, 3, 0, 0, 0, 0, 0, 0, 10, 3, 6, 2], "percent_imaginary": 1.7}, "mean_frequency_cm-1": null, "zero_point_energy_meV_per_atom": null, "vibrational_entropy_J_per_K_mol_atoms": null, "isochoric_heat_capacity_J_per_K_mol_atoms": null}, "structure": {"cell": {"a": 6.06, "c": 21.367}, "sites": [["Ba", "3a", 0, 0, 0], ["Ba", "6c", 0, 0, 0.1993], ["Nb", "6c", 0, 0, 0.4055], ["O", "6c", 0, 0, 0.3196], ["O", "18h", 0.1663, 0.8337, 0.5655]], "relaxed_in": "r²SCAN", "starting_structure": "a measured one from the Crystallography Open Database"}, "ground_state": {"method": "r²SCAN", "program": "our DFT code", "energy_above_hull_meV_per_atom": 24, "magnetic_order": "none"}, "notes_on_the_results": {"notes": ["There are imaginary modes at 4 of the 4 wavevectors that were calculated. The lowest calculated mode is 47i cm⁻¹ at Γ. It has 100% of its kinetic energy on O, and moves the atoms mostly perpendicular to c. O moves furthest. So the crystal would distort at 0 K, unless zero-point motion prevents it. Heat can make such a structure stable, which harmonic phonons can't show.", "The sums over the modes don't count as values, since they need every mode to be real. With every imaginary mode, which is 1.7% of all, taken as a real one of the same size, the sums over the zone give a mean frequency of 292 cm⁻¹, a zero-point energy of 54.2 meV per atom, and at 298 K an entropy of 30.1 and a heat capacity of 20.3 J/(K·mol of atoms). The lowest gap in the spectrum runs from 197 to 253 cm⁻¹."]}, "run_times": {"this_property": ["Our DFT code, r²SCAN single point, 13 runs (13 atoms, 4×4×4 k-mesh): 9 to 22 s each on 4 vCPUs (AMD EPYC), summing to 4.2 min.", "Our DFT code, r²SCAN single point, 32 runs (26 atoms, 32 k-points): 7 to 14 s each on 16 vCPUs (AMD EPYC), summing to 5.8 min.", "Our DFT code, r²SCAN DFPT permittivity and Born charges with their ground state (13 atoms, 50 k-points, further k-points of its own for the field's response): 8 s on 16 vCPUs (AMD EPYC).", "phonopy, phonon spectrum and thermal properties from given force constants (13 atoms): 3 s on 4 vCPUs (AMD EPYC).", "phonopy, phonon density of states from given force constants (13 atoms): 2 s on 4 vCPUs (AMD EPYC).", "phonopy, phonon dispersion from given force constants (13 atoms): 1 s on 4 vCPUs (AMD EPYC).", "Together these used 1.9 vCPU-hours."]}}